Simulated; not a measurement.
{"formula": "Sc2PdAu", "space_group": "Fm-3m", "property": "Bader charges", "method": {"name": "r²SCAN, with Bader's analysis of the density", "program": "our DFT code", "known_error": "In our tests on over 100 crystals, our DFT code's and VASP's mean charges of an element differed by 0.01 e in the median, and by about 0.3 e at most, in perchlorates, where our DFT code's match a calculation with all the electrons."}, "notes": ["A Bader charge is not an oxidation state: in a salt it's usually smaller, and in an alloy it also counts how the atoms share the space.", "Our own script averages the atoms' charges, and gives any maximum of the density on a bond between two like atoms of a non-metal or metalloid to those atoms.", "Electrons between the atoms, as in an electride, count as an atom's unless the density has a maximum there.", "The values leave out spin–orbit coupling."], "structure": {"cell": {"a": 6.68}, "sites": [["Sc", "8c", 0.25, 0.25, 0.25], ["Pd", "4a", 0, 0, 0], ["Au", "4b", 0.5, 0.5, 0.5]], "relaxed_in": "r²SCAN", "starting_structure": "a calculated one from the Alexandria database"}, "values": {"mean_charges_e": {"Sc": 1.63, "Pd": -1.48, "Au": -1.79}, "mean_basin_volumes_Å3": {"Sc": 10.9, "Pd": 24.9, "Au": 27.8}}, "ground_state": {"method": "r²SCAN", "program": "our DFT code", "energy_above_hull_meV_per_atom": 9, "magnetic_order": "none"}, "notes_on_the_results": {"notes": ["The remaining notes are on the crystal's structure and ground state.", "The crystal's relaxation began in space group Fmmm with 4 atoms in the primitive cell, and ended within 0.03 Å of the higher symmetry of space group Fm-3m."]}, "run_times": {"this_property": ["Our DFT code, r²SCAN single point with Bader charges (4 atoms, 14×14×14 k-mesh): 10 s on 4 vCPUs (AMD EPYC)."]}}